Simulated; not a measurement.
{"formula": "BaAg2SnSeS3", "space_group": "P1", "property": "band gap under pressure", "method": {"name": "r²SCAN+rVV10, from cells of slightly less and more volume with the shape and atoms relaxed, at 0 K", "program": "dft", "known_error": "In our tests of r²SCAN on nine mostly stiff crystals without moments, the gap's dE/d ln V was on average 1.0 eV from the measured one and its dE/dP 7 meV per GPa, though a soft crystal's error per GPa can be many times that."}, "notes": ["The slopes leave out spin–orbit coupling, which can change them.", "The remaining notes are on the crystal's structure and ground state.", "r²SCAN+rVV10 puts Cu's and Ag's filled d levels too high, so such a compound's gap is typically 0.6 to 1.1 eV too narrow, and can close."], "values": {"gap_slope_with_pressure_meV_per_GPa": -53.0, "gap_slope_with_log_volume_eV": 2.02, "least_direct_gap_slope_with_log_volume_eV": 1.74, "hydrostatic_bulk_modulus_GPa": 38.1}, "structure": {"cell": {"a": 6.4, "b": 6.44, "c": 6.487, "alpha": 115.2, "beta": 111.86, "gamma": 101.19}, "sites": [["Ag", "1a", 0, 0, 0], ["Ag", "1a", 0.3861, 0.356, 1.0005], ["Ba", "1a", 0.7019, 0.1931, 0.512], ["Sn", "1a", 0.1956, 0.6853, 0.4907], ["Se", "1a", 0.2312, 0.7214, 0.9069], ["S", "1a", 0.1741, 0.0612, 0.5101], ["S", "1a", 0.5612, 0.6531, 0.4849], ["S", "1a", 0.8306, 0.3162, 0.105]], "relaxed_in": "r²SCAN+rVV10", "starting_structure": "a calculated one from the Open Quantum Materials Database"}, "ground_state": {"method": "r²SCAN+rVV10", "program": "dft", "energy_above_hull_meV_per_atom": 4, "band_gap_eV": 0.64, "band_gap_with_spin_orbit_eV": 0.63, "magnetic_order": "none"}, "notes_on_the_results": {"notes": ["With 2% less and more volume (steps of 0.02 in ln V), and the shape and atoms relaxed, the pressure changes by +0.81 and −0.71 GPa, which is a bulk modulus of 38.1 GPa. Each 1% of volume changes a by 0.37%, b by 0.35% and c by 0.35%, and the angles too.", "The r²SCAN+rVV10 gap changes by −38 meV when squeezed and by +43 meV when stretched, so dE/d ln V is 2.02 eV and dE/dP is −53.0 meV per GPa.", "The least direct gap changes by −32 meV when squeezed and by +38 meV when stretched, so its dE/d ln V is 1.74 eV and its dE/dP is −45.8 meV per GPa."]}, "run_times": {"this_property": ["r²SCAN+rVV10 relaxation in a fixed cell, 9 runs (8 atoms, 6×6×6 k-mesh): from 28 s (3 steps) to 45 s (5 steps) on 16 vCPUs (AMD EPYC), summing to 5.6 min.", "r²SCAN+rVV10 single point with band energies, 3 runs (8 atoms, 5×5×5 k-mesh, bands at 119 k-points): 15 to 19 s each on 16 vCPUs (AMD EPYC), summing to 53 s.", "Together these used 1.7 vCPU-hours."]}}